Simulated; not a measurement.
{"formula": "ZrGeTe4", "space_group": "Cmc2_1", "property": "Seebeck coefficient against doping and temperature", "of": {"carriers": "holes"}, "method": {"name": "Boltzmann equation at a constant relaxation time, on HSE06's bands with spin–orbit coupling, as our own script fitted them to its levels and r²SCAN's", "program": "The DFT code and BoltzTraP2 26.3.1", "known_error": "In our tests on 16 doped crystals with gaps under 1 eV in r²SCAN, it missed 66 measured coefficients by 20 μV/K in the median, and nine in ten by under 70. Our checks add no k-points between the lines that a note describes, so a value can occasionally be off by several times what they show, above all where many bands cross near an edge, as in a supercell."}, "notes": ["Each mass is that of one parabolic band with as many holes and the same conductivity or Seebeck coefficient. Those are of the holes alone, and count the undoped crystal's own among them.", "The values without an axis are for grains of all orientations side by side.", "While one sign of carrier conducts, the coefficient depends on how the relaxation time changes with energy, and not on its length. The second set of values has scattering in proportion to the density of states, which in doped crystals missed measurements by more, nearly always falling short, and sometimes had the wrong sign.", "Doping only moves the Fermi level in the static crystal's bands, which is crude at 10²¹ per cm³. Phonon drag and polarons are left out, and whether the crystal can be so doped or so heated isn't calculated."], "caution": "The crystal's structure or ground state is in some doubt; see the notes after the results.", "structure": {"cell": {"a": 4.007, "b": 16.194, "c": 11.078}, "sites": [["Zr", "4a", 0, 0.1529, 0], ["Ge", "4a", 0, 0.2716, 0.1911], ["Te", "4a", 0, 0.1208, 0.7264], ["Te", "4a", 0, 0.2217, 0.4233], ["Te", "4a", 0, 0.3994, 0.6859], ["Te", "4a", 0, 0.4815, 0.4698]], "relaxed_in": "r²SCAN+rVV10", "starting_structure": "a measured one from the Crystallography Open Database"}, "values": {"net_doping_per_cm3": [1e+18, 1e+19, 1e+20, 1e+21], "seebeck_coefficient_microvolt_per_K": {"300 K": [372, 188, 73, 32], "600 K": [482, 301, 150, 59], "900 K": [119, 358, 211, 83]}, "seebeck_coefficient_with_scattering_by_density_of_states_microvolt_per_K": {"300 K": [311, 126, 17, 6], "600 K": [401, 212, 56, 13], "900 K": [221, 265, 102, 20]}, "seebeck_coefficient_by_axis_microvolt_per_K": {"a": {"300 K": [375, 192, 92, 45], "600 K": [506, 332, 189, 80], "900 K": [76, 396, 256, 108]}, "b": {"300 K": [382, 198, 73, 20], "600 K": [480, 300, 136, 31], "900 K": [87, 337, 185, 46]}, "c": {"300 K": [366, 181, 58, 3], "600 K": [464, 278, 119, 12], "900 K": [192, 326, 166, 26]}}, "conductivity_over_relaxation_time_1e18_per_ohm_m_s": {"300 K": [0.068, 0.63, 4.5, 28], "600 K": [0.052, 0.5, 4.1, 26], "900 K": [0.13, 0.42, 3.6, 24]}, "conductivity_over_relaxation_time_by_axis_1e18_per_ohm_m_s": {"a": {"300 K": [0.063, 0.59, 4.7, 54], "600 K": [0.054, 0.52, 4.9, 52], "900 K": [0.18, 0.53, 5.0, 49]}, "b": {"300 K": [0.038, 0.36, 2.9, 12], "600 K": [0.031, 0.3, 2.5, 11], "900 K": [0.078, 0.24, 2.0, 9.4]}, "c": {"300 K": [0.1, 0.94, 5.8, 19], "600 K": [0.071, 0.67, 4.9, 17], "900 K": [0.14, 0.49, 3.8, 15]}}, "undoped_seebeck_coefficient_microvolt_per_K": {"300 K": -33, "600 K": -45, "900 K": -32}, "undoped_seebeck_coefficient_with_scattering_by_density_of_states_microvolt_per_K": {"300 K": 398, "600 K": 209, "900 K": 134}, "undoped_seebeck_coefficient_by_axis_microvolt_per_K": {"a": {"300 K": -245, "600 K": -168, "900 K": -89}, "b": {"300 K": -237, "600 K": -102, "900 K": -59}, "c": {"300 K": 272, "600 K": 126, "900 K": 66}}, "undoped_conductivity_over_relaxation_time_1e18_per_ohm_m_s": {"300 K": 7.5e-06, "600 K": 0.0089, "900 K": 0.13}, "undoped_conductivity_over_relaxation_time_by_axis_1e18_per_ohm_m_s": {"a": {"300 K": 8.4e-06, "600 K": 0.011, "900 K": 0.18}, "b": {"300 K": 5e-06, "600 K": 0.0058, "900 K": 0.076}, "c": {"300 K": 9.2e-06, "600 K": 0.0098, "900 K": 0.12}}, "undoped_carriers_of_each_sign_per_cm3": {"300 K": 55000000000000.0, "600 K": 8.5e+16, "900 K": 1.5e+18}, "fermi_level_below_the_valence_band_top_eV": {"300 K": [-0.05, 0.02, 0.15, 0.39], "600 K": [-0.16, -0.04, 0.12, 0.38], "900 K": [-0.26, -0.13, 0.07, 0.36]}, "conductivity_mass_in_electron_masses": {"300 K": [0.42, 0.45, 0.63, 1.0], "600 K": [0.55, 0.57, 0.69, 1.1], "900 K": [0.69, 0.7, 0.78, 1.2]}, "seebeck_mass_in_electron_masses": {"300 K": [0.39, 0.4, 0.54, 1.1], "600 K": [0.5, 0.51, 0.66, 1.0], "900 K": [0.65, 0.66, 0.76, 0.97]}, "highest_power_factor_over_relaxation_time_1e10_W_per_m_K2_s": {"300 K": 4.8, "600 K": 13, "900 K": 21}, "doping_at_that_power_factor_per_cm3": {"300 K": 5e+20, "600 K": 4e+20, "900 K": 4e+20}, "seebeck_coefficient_at_that_power_factor_microvolt_per_K": {"300 K": 54, "600 K": 95, "900 K": 129}, "with_a_coefficient_of_at_least_100_microvolt_per_K": {"highest_power_factor_over_relaxation_time_1e10_W_per_m_K2_s": {"300 K": 2.4, "600 K": 13}, "doping_at_that_power_factor_per_cm3": {"300 K": 3e+19, "600 K": 4e+20}, "seebeck_coefficient_at_that_power_factor_microvolt_per_K": {"300 K": 125, "600 K": 101}}, "gap_of_these_bands_eV": 0.62}, "ground_state": {"method": "r²SCAN+rVV10", "program": "dft", "energy_above_hull_meV_per_atom": 0, "magnetic_order": "none"}, "notes_on_the_results": {"notes": ["The bands are r²SCAN's, corrected by a fit to HSE06's own levels at 36 k-points. Near the edges the fit misses a point that is left out of it by about 3 meV, on average.", "The bands have a gap of 0.62 eV, against a gap of 0.38 eV in r²SCAN with spin–orbit coupling. HSE06 was made self-consistent on a thin k-mesh, which can widen a narrow gap by about 0.05 eV.", "Within 0.3 eV of their top, the valence bands have maxima at the zone-boundary point k = (0, 1, 0) (one valley) and at the zone-boundary point k = (0, 1, 0) (one valley, 0.25 eV lower). Here k is in the reciprocal axes of the conventional cell. Valleys with a barrier of under 15 meV between them count as one. Where two bands cross, the interpolation can make the crossing look like a valley.", "The sums count the calculated bands' states within 1.2 eV of the band edges, with BoltzTraP2's limit on the Fermi function's argument (fd._FD_XMAX) set to 60. For the second set, our script finds the mean squared velocity at each energy in bins of 0.005 meV, on up to eight randomly shifted k-meshes.", "BoltzTraP2 interpolated the bands from 361 k-points that symmetry leaves distinct, and misses further points near the edges by about 1 meV. The crystal's lattice planes lie up to 11.1 Å apart, so each k-point near a band edge was put on a line of 12 across the zone, at right angles to those planes. As a check, the sums were repeated with lines of half as many, and with a Fourier series that is smoother from one line to the next, each time with other random shifts. That changes the given tables of Seebeck coefficients and conductivities by 5% or less, with a coefficient's size taken as at least 86 μV/K and at most 500.", "The undoped crystal's own electrons and holes change the coefficient by 10 μV/K or more up to 10¹⁸ per cm³ at 600 K and up to 10¹⁹ at 900 K, and the second set's often at heavier doping and lower temperature too. Those values hang on the gap, and on giving electrons and holes the same relaxation time.", "The undoped values hang on the gap, and the coefficient above all on the assumption that electrons and holes have the same relaxation time. At 300, 600 and 900 K the two sets disagree even in its sign, so the bands alone don't settle it. At 300 and 600 K they hold only for a perfect crystal, since a real one's defects can outnumber so few carriers.", "The highest power factor is sought among the dopings of 10¹⁷ to 10²¹ per cm³ that give the coefficient the carriers' own sign, and leave the Fermi level within 0.5 eV of the gap. At 300 and 600 K its coefficient is under 100 μV/K in size, so the carriers' own conduction of heat would leave a poor thermoelectric.", "The remaining notes are on the crystal's structure and ground state.", "In r²SCAN+rVV10, a gap as narrow as this crystal's is often half the real one, or less."]}, "run_times": {"this_property": ["r²SCAN single point, 2 runs (12 atoms): 9 s (24 k-points) and 18 s (120 k-points) on 4 vCPUs (AMD EPYC).", "r²SCAN single point with band energies (12 atoms, 81 k-points, bands at 100 k-points): 24 s on 16 vCPUs (AMD EPYC).", "r²SCAN single point with band energies (12 atoms, 81 k-points, bands at 18 k-points): 30 s on 4 vCPUs (AMD EPYC).", "r²SCAN+SOC single point with band energies, 5 runs (12 atoms, 81 k-points): from 26 s (bands at 7 k-points) to 79 s (bands at 68 k-points) on 16 vCPUs (AMD EPYC), summing to 4.0 min.", "Gaussian-process model of a hybrid's correction to the bands, 3 runs: 2 s each on 4 vCPUs (Intel Xeon), summing to 6 s.", "HSE06+SOC single point with band energies, 3 runs (12 atoms, 10 k-points, light settings): from 2.0 min (bands at 9 k-points) to 2.9 min (bands at 12 k-points) on 32 vCPUs (AMD EPYC), summing to 6.9 min.", "r²SCAN+SOC single point with band energies, 3 runs (12 atoms, 81 k-points): from 2.7 min (bands at 77 k-points) to 3.0 min (bands at 78 k-points) on 16 vCPUs (Intel Xeon), summing to 8.6 min.", "BoltzTraP2, band interpolation and Boltzmann transport, 3 runs (12 atoms, 22 bands): from 21 s to 29 s (both of those: 361 irreducible k-points) on 4 vCPUs (AMD EPYC), summing to 78 s.", "BoltzTraP2, band interpolation and search for valleys (12 atoms, 22 bands, 135 irreducible k-points): 7 s on 4 vCPUs (AMD EPYC).", "Together these used 7.3 vCPU-hours."]}}